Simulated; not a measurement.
{"formula": "Sc3CrO6", "space_group": "R-3", "property": "the optical frequencies, with the atoms that move in each", "method": {"name": "lattice dynamics at Γ, starting from the crystal as relaxed in r²SCAN", "program": "our DFT code", "run_in": "r²SCAN", "as_run": ["Our DFT code calculated the vibrations at Γ from displacements in r²SCAN, for the relaxed crystal, in its magnetic order and averaged over that order's domains."], "in_general": "The harmonic frequencies at the zone centre of the primitive cell are calculated in the ground state's own method and magnetic order, for a metal or an insulator. They leave out the longitudinal shift, anharmonicity and the rest of the zone, so they can't show that a crystal is stable. Against 15 or more crystals' measurements, r²SCAN's and HSE06's highest frequency was typically 2 or 3% off, more if soft. Our DFT code gives the force constants, or VASP the forces on displaced atoms, from which our own scripts take them. The scripts impose the crystal's symmetry and the acoustic sum rule, and find the modes."}, "notes": ["Our DFT code calculated the vibrations at Γ from displacements in r²SCAN, for the relaxed crystal, in its magnetic order and averaged over that order's domains."], "values": {"lowest_optical_vibration_at_Γ_in_cm⁻¹": 166, "highest_vibration_at_Γ_without_the_longitudinal_shift_in_cm⁻¹": 697}, "structure": {"cell": {"a": 8.771, "c": 10.213}, "sites": [["Sc", "18f", 0.0427, 0.2673, 0.2048], ["Cr", "3a", 0, 0, 0], ["Cr", "3b", 0, 0, 0.5], ["O", "18f", 0.0247, 0.2084, 0.4008], ["O", "18f", 0.0274, 0.1867, 0.8787]], "relaxed_in": "r²SCAN", "starting_structure": "a calculated one from the Alexandria database"}, "notes_on_the_results": {"notes": ["Optical vibrations at Γ in cm⁻¹, each with the element that has the largest share of its kinetic energy: 166 (×2, 58% Sc), 175 (52% Sc), 215 (91% Sc), 223 (×2, 41% Cr), 236 (×2, 88% Sc), 244 (66% Sc), 253 (93% Sc), 273 (×2, 52% O), 287 (61% Cr), 314 (×2, 42% O), 317 (×2, 62% O), 324 (65% O), 330 (×2, 44% Sc), 336 (53% O), 350 (68% O), 362 (×2, 56% O), 371 (×2, 65% O), 383 (87% O), 391 (×2, 66% Sc), 402 (92% O), 402 (×2, 63% O), 403 (73% O), 421 (65% O), 421 (×2, 85% O), 432 (×2, 60% O), 436 (83% O), 447 (97% O), 469 (×2, 77% O), 472 (60% O), 512 (×2, 94% O), 531 (74% O), 534 (×2, 90% O), 569 (×2, 99% O), 598 (96% O), 633 (×2, 91% O), 637 (×2, 97% O), 663 (96% O), 697 (98% O). In a polar crystal these are the transverse frequencies.", "Each element's frequency in cm⁻¹, if one of its atoms moved in every primitive cell, all in step, with the other atoms held, as a root mean square over sites and directions: Sc 308, Cr 342 and O 464. The root mean square of all the frequencies at Γ, with the three acoustic ones as zero, is 412 cm⁻¹."]}, "run_times": {"this_calculation": ["Our DFT code, r²SCAN finite-difference Γ-point phonons with their ground state (40 atoms, 3×3×3 k-mesh, spin-polarised): 47 min on 16 vCPUs (AMD EPYC)."]}}